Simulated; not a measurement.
{"formula": "Ni4Zn3Ga", "space_group": "Pmma", "property": "Bader charges", "method": {"name": "r²SCAN, with Bader's analysis of the density", "program": "our DFT code", "known_error": "In our tests on over 100 crystals, our DFT code's and VASP's mean charges of an element differed by 0.01 e in the median, and by about 0.3 e at most, in perchlorates, where our DFT code's match a calculation with all the electrons."}, "notes": ["A Bader charge is not an oxidation state: in a salt it's usually smaller, and in an alloy it also counts how the atoms share the space.", "Our own script averages the atoms' charges, and gives any maximum of the density on a bond between two like atoms of a non-metal or metalloid to those atoms.", "Electrons between the atoms, as in an electride, count as an atom's unless the density has a maximum there."], "caution": "The crystal's structure or ground state is in some doubt; see the notes after the results.", "structure": {"cell": {"a": 8.287, "b": 5.369, "c": 4.191}, "sites": [["Ni", "4g", 0, 0.2519, 0], ["Ni", "4k", 0.25, 0.2523, 0.4245], ["Zn", "2c", 0, 0, 0.5], ["Zn", "2e", 0.25, 0, 0.9322], ["Zn", "2f", 0.25, 0.5, 0.9327], ["Ga", "2d", 0, 0.5, 0.5]], "relaxed_in": "r²SCAN", "starting_structure": "a calculated one from the Alexandria database"}, "values": {"mean_charges_e": {"Ni": -0.26, "Zn": 0.24, "Ga": 0.3}, "mean_basin_volumes_Å3": {"Ni": 12.0, "Zn": 11.1, "Ga": 11.9}}, "ground_state": {"method": "r²SCAN", "program": "our DFT code", "energy_above_hull_meV_per_atom": 6, "magnetic_order": "none"}, "notes_on_the_results": {"notes": ["The remaining notes are on the crystal's structure and ground state.", "Another structure of this formula, one from our own calculations in space group Cmcm, lies 5 meV per atom below the crystal."]}, "run_times": {"this_property": ["Our DFT code, r²SCAN single point with Bader charges (16 atoms, 480 k-points): 32 s on 16 vCPUs (Intel Xeon)."]}}